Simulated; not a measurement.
{"formula": "SrNiReO6", "space_group": "C2", "property": "relaxed structure and formation energy", "method": {"name": "r²SCAN+U (U = 2.4 eV on Ni)", "program": "dft", "known_error": "On oxides and halides with a U in our tests, it missed measured formation enthalpies by 0.03 eV per atom and volumes by 1% on average. Its competing phases and elements may have used any of our builds. Put on one zero, their energies agreed within 0.13 meV per atom in nine of ten, but about one magnetic run in fifty ended in another state."}, "notes": ["A learned potential took the relaxation's first steps, and DFT finished it. No distortion of lower symmetry was looked for, except any that an order of spins or orbitals brings, so the crystal may be unstable against one.", "The values with spin–orbit coupling rest on a further run, with no atom moved and the spins started along c. All the others leave it out.", "The hull is built from a list of measured and predicted phases of these elements, in the same method. Most of those were relaxed by a learned potential and then loosely by DFT, which in a few left the potential's cell as it was.", "The energies of the metals with a U, and of O₂, F₂ and Cl₂, each have a shift that is fitted to measured formation enthalpies.", "A label such as O1 counts that element's sites, in the structure's order.", "The formation energy is relative to fcc Sr (ferromagnetic in r²SCAN, unlike the real metal; the moments lower that metal by about 8 meV per Sr atom), Ni's fitted energy, hcp Re and O₂'s fitted energy.", "Our list of phases has no other structure of this formula, so none was compared.", "In our tests on oxides, the gap in r²SCAN with a U missed measured ones by 0.5 eV on average, and was about as often too wide as too narrow.", "r²SCAN+U can choose the wrong magnetic order, or give one to a crystal that really has none."], "caution": "Some of these results are doubtful; see the notes after them.", "values": {"formation_energy_eV_per_atom": -1.978, "energy_above_hull_meV_per_atom": 87, "band_gap_eV": 1.27, "gap_is_direct": false, "least_direct_gap_eV": 1.43, "density_g_per_cm3": 5.94, "volume_Å3_per_atom": 13.32, "magnetic_order": "ferromagnetic", "kind_of_order_is_decided_in_this_method": false, "net_moment_μB_per_formula_unit": 1.0, "formation_energy_with_spin_orbit_eV_per_atom": -1.971, "band_gap_with_spin_orbit_eV": 1.26, "dimensions_of_bonding": 3, "is_polar": true, "nearest_neighbours_Å": {"Re–O": 1.81, "Ni–O": 1.85, "Sr–O": 2.5}, "neighbours": {"Sr": "6 O (2 at 2.50, 2 at 2.52 and 2 at 2.56 Å) [SrO₆ octahedron, angles 83 to 106°; 2 more O at 3.32 Å]", "Ni": "6 O (2 at 1.85, 2 at 1.90 and 2 at 2.13 Å) [NiO₆ octahedron, uneven bonds, angles 76 to 100°]", "Re": "6 O (2 at 1.81, 2 at 1.89 and 2 at 1.92 Å) [ReO₆ octahedron, angles 76 to 106°]", "O1": "1 Ni at 1.85 Å, 1 Re at 1.92 Å (Ni–O–Re 102°) and 1 Sr at 2.52 Å", "O2": "1 Re at 1.81 Å, 1 Ni at 2.13 Å (Re–O–Ni 97°) and 1 Sr at 2.56 Å", "O3": "1 Re at 1.89 Å, 1 Ni at 1.90 Å (Re–O–Ni 103°) and 1 Sr at 2.50 Å"}, "shortest_distances_of_other_pairs_Å": {"Ni–Re": 2.93, "Sr–Ni": 3.86, "Sr–Re": 3.9}, "lowest_mixture_of_other_formulas": [{"formula": "SrRe2O8", "space_group": "R-3", "share_of_atoms": 0.407, "formation_energy_eV_per_atom": -2.3, "structure_is_by_analogy": true}, {"formula": "Sr4NiRe2O12", "space_group": "R-3m", "share_of_atoms": 0.352, "formation_energy_eV_per_atom": -2.549, "structure_is_from": "the Materials Project"}, {"formula": "Ni7O8", "space_group": "Fm-3m", "share_of_atoms": 0.198, "formation_energy_eV_per_atom": -1.166, "structure_is_from": "our own calculations"}, {"formula": "O2", "share_of_atoms": 0.042}], "energy_above_that_mixture_meV_per_atom": 87}, "structure": {"cell": {"a": 5.205, "b": 8.668, "c": 5.317, "beta": 92.24}, "sites": [["Sr", "2a", 0, 0, 0], ["Ni", "2b", 0, 0.6777, 0.5], ["Re", "2b", 0, 0.3395, 0.5], ["O", "4c", 0.1162, 0.5144, 0.696], ["O", "4c", 0.1731, 0.2141, 0.7203], ["O", "4c", 0.1975, 0.8264, 0.6847]], "relaxed_in": "r²SCAN+U (U = 2.4 eV on Ni)", "before_relaxation": {"source": "a calculated one from the Alexandria database", "space_group": "C2", "cell": {"a": 5.275, "b": 8.778, "c": 5.362, "beta": 92.22}, "sites": [["Sr", "2a", 0, 0, 0], ["Ni", "2b", 0, 0.6772, 0.5], ["Re", "2b", 0, 0.3387, 0.5], ["O", "4c", 0.1152, 0.5135, 0.6978], ["O", "4c", 0.1723, 0.2125, 0.7211], ["O", "4c", 0.1966, 0.8261, 0.6853]]}}, "notes_on_the_results": {"notes": ["Through its 6 O, Sr shares corners with 6 Ni and 6 Re. Through its 6 O, Ni shares edges with 3 Re, and corners with 6 Sr. Through its 6 O, Re shares edges with 3 Ni, and corners with 6 Sr.", "The magnetic order is undecided, since the lowest states are too close to rank with confidence.", "The gap depends on the order: in r²SCAN+U and on the same k-points, another state, with opposed spins and no net moment, has a gap that is 0.11 eV wider.", "Occupations of the d shells' natural orbitals, out of 1 for each spin, with U = 2.4 eV on Ni: Ni, majority 1.00, 0.99 × 3, 0.60 and minority 1.00, 0.99 × 2, 0.37, 0.22.", "The electrons with a U may settle in several states, and this is the lowest that a search found in this cell.", "The band gap is indirect, from a point near k = (0.12, 0.02, 0.09) to the zone-boundary point k = (0, 1, 0.5). Both edges of the gap belong to the majority spin. The least direct gap within one spin lies at a point near k = (0.11, 0.98, 0.49). Here k is in the reciprocal axes of the conventional cell."]}, "run_times": {"relaxation_and_ground_state": ["The learned potential PET-OMat, first guess at the structure, which DFT may not use (9 atoms): 12 s on 4 vCPUs (Intel Xeon).", "r²SCAN+U single point, 17 runs: from 12 s (9 atoms, 45 k-points, spin-polarised, light settings) to 46 s (18 atoms, 50 k-points, spin-polarised, light settings) on 4 vCPUs (Intel Xeon), summing to 6.1 min.", "r²SCAN+U single point, 7 runs (spin-polarised): from 15 s (18 atoms, 48 k-points, light settings) to 79 s (36 atoms, 96 k-points) on 16 vCPUs (Intel Xeon), summing to 3.8 min.", "r²SCAN+U search for the lowest filling of the orbitals, 3 runs (9 atoms, 3×3×3 k-mesh, spin-polarised, light settings): 15 to 43 s each on 4 vCPUs (Intel Xeon), summing to 84 s.", "r²SCAN+U relaxation (9 atoms, 84 k-points, spin-polarised, 8 steps): 20 s on 16 vCPUs (Intel Xeon).", "r²SCAN+U single point with band energies, 3 runs (9 atoms, 384 k-points, spin-polarised): from 21 s (bands at 60 k-points) to 40 s (bands at 152 k-points) on 16 vCPUs (Intel Xeon), summing to 82 s.", "r²SCAN+U single point with band energies (9 atoms, 60 k-points, bands at 17 k-points, spin-polarised): 25 s on 4 vCPUs (Intel Xeon).", "r²SCAN+U+SOC single point with band energies (9 atoms, 60 k-points, bands at 17 k-points): 18 s on 16 vCPUs (Intel Xeon).", "Together these used 2.1 vCPU-hours."]}}